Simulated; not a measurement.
{"formula": "La2MnCuN", "space_group": "P4/mmm", "property": "Bader charges", "method": {"name": "r²SCAN, with Bader's analysis of the density", "program": "our DFT code", "known_error": "In our tests on over 100 crystals, our DFT code's and VASP's mean charges of an element differed by 0.01 e in the median, and by about 0.3 e at most, in perchlorates, where our DFT code's match a calculation with all the electrons."}, "notes": ["A Bader charge is not an oxidation state: in a salt it's usually smaller, and in an alloy it also counts how the atoms share the space.", "Our own script averages the atoms' charges, and gives any maximum of the density on a bond between two like atoms of a non-metal or metalloid to those atoms.", "Electrons between the atoms, as in an electride, count as an atom's unless the density has a maximum there.", "The remaining notes are on the crystal's structure and ground state.", "r²SCAN can give a metal moments that are too large, or that the real one lacks, and can choose the wrong order."], "structure": {"cell": {"a": 5.235, "c": 3.777}, "sites": [["La", "2e", 0, 0.5, 0.5], ["Mn", "1a", 0, 0, 0], ["Cu", "1c", 0.5, 0.5, 0], ["N", "1b", 0, 0, 0.5]], "relaxed_in": "r²SCAN", "starting_structure": "a calculated one from the Alexandria database"}, "values": {"mean_charges_e": {"La": 1.36, "Mn": 0.2, "Cu": -1.18, "N": -1.74}, "mean_basin_volumes_Å3": {"La": 23.1, "Mn": 18.4, "Cu": 26.1, "N": 12.9}}, "ground_state": {"method": "r²SCAN", "program": "our DFT code", "energy_above_hull_meV_per_atom": 50, "magnetic_order": "antiferromagnetic"}, "run_times": {"this_property": ["Our DFT code, r²SCAN single point with Bader charges (10 atoms, 490 k-points, spin-polarised): 11 s on 16 vCPUs (AMD EPYC)."]}}